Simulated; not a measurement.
{"film": "Ru", "face": "Ru(0001)", "precursor": "Ru3(CO)12", "co_reactants": ["(CH3)3CNH2"], "about": "A calculated cycle of thermal atomic layer deposition (ALD), in growth on one face of the film itself, so it says nothing of nucleation on another material. Its values are calculated, and use a measurement only where they say so. The precursor and the process may never have been tried, and volatility wasn't calculated. * marks an adsorbed species, (g) a gas and (s) a solid. Formulas show which atoms are joined, and no multiple bonds.", "caveat": "In rev-vdW-DF2's tests of this slab with Cl, CO and an adatom, a finer k-mesh than the energies' moved an energy of adsorption by up to 0.01 eV (0.5%), a wider cell (where the site was the same) by 0.01 eV (0.6%), and more held layers by 0.07 eV (3.3%), where the percentages are of those energies' mean size.", "series": ["Thermal ALD on Ru(0001) with (CH3)3CNH2, in which the metal's precursor changes", "Thermal ALD on Ru(0001) from Ru3(CO)12, in which the co-reactant changes", "Thermal ALD from Ru3(CO)12 and (CH3)3CNH2, in which the film or its face changes"], "conditions": "Ru3(CO)12 at 10 Pa for 2 s, then (CH3)3CNH2 at 100 Pa for 10 s, each followed by 5 s in vacuum. Single Ru(CO)4 units are in equilibrium with larger molecules, which are taken to land as such units with no barrier.", "method": {"slab": "The slab was cut from the crystal at rev-vdW-DF2's lattice (a = 2.711, c = 4.276 Å), and is 6.4 Å thick, with its lowest 50% of atoms held.", "dft": "Plane-wave PAW DFT in our DFT code. Each adsorbed fragment and each step was calculated alone on a slab about 11 to 14 Å wide. Learned potentials proposed poses and paths, and rev-vdW-DF2 gave the structures and the adsorbates' harmonic vibrations. r²SCAN+rVV10, optB88-vdW and RPBE are single points on those. optB88-vdW is close kin to rev-vdW-DF2, so their agreement shows little. RPBE has no dispersion, and can leave a molecule unbound on those structures, which acts as a false barrier to its landing, so its kinetics means little for bulky precursors.", "network": "The steps were listed by rule: the loss of each ligand, the scissions of small fragments, chosen transfers of H and of ligands, and the ways to volatile products. A step outside that list may be faster. A metal complex or silane that any of our cycles doses is taken only in the pose in which it lands, even where a step makes it on the face. Some have a form that is lower by 0.2 to about 2 eV, so such a step can be far too slow. A larger ligand breaks down only by the one or two routes that a rough search with the learned potential PET-MAD found easiest, and takes H in one order. That choice matters: for one Ru precursor, adding other cycles' carbon fragments cut the growth 7 to 600 times, and the precursor's own deposition thousands of times.", "rates": "Harmonic transition-state theory, on the adsorbates' own modes less a saddle's lowest, with those under 50 cm⁻¹ raised to that, and ideal gases with their full entropy. There's no tunnelling, and equivalent paths count once. Diffusion and a molecule's landing in its adsorbed state are assumed to have no barrier. An atom joins or leaves a solid, with no barrier, as a bare adatom. On a flat face a lone one usually lies well above the solid, so the last ligand may leave more easily at a real step or island. A metal atom can also do so with one of the face's O, as at a kink, and in a further run with one halogen. Either can give etching, which may or may not be real. Where DFT's layers of a compound film's own elements, or of Al or Zn, gather into islands, atoms also pass straight between those and the solids, which can speed etching as well as growth, though a step's values are a lone adatom's. Other atoms first have to leave theirs.", "simulation": "Our own mean-field rate equations, with 15 sites a nm² and nothing fitted to measurements, ran from the clean face for up to 100 cycles. Residues can go on building up for thousands, so even a growth that isn't marked as still changing may later fall, or stop. By-products never return, one with a metal, Si or B but no C or H leaves no faster than its vapour pressure in that functional allows (where it isn't also a reactant, and the calculated solids and 100 Pa of O2 can make it up; RPBE's is often many powers of ten above the others', and can give false etching), and the face keeps its structure. In a cycle, residues stay on top and block the face, and a solid that their chemical potentials favour is only noted. The precursor was also run by itself, on the steps that all its cycles on this face share, and once more with its metal's carbides, nitrides, oxides and phosphides free to grow and one atomic layer of the film within reach. Any carbon of its own can also become graphite, with no barrier, in a third such run, and in no other. In those three its own O, and its N except on a nitride, are crowded as its other fragments are. No other solid has a surface of its own, so the model can miss the growth of an oxide that ends a real window. The cycles ended sooner only where they repeated exactly, or were very slow to integrate. Any others are marked as still changing if their deposit varied by over 5% plus 0.005 atoms a nm² in the last 30, unless they swing. A swing's mean can depend on the time steps. Bare foreign adatoms that are under 1e-20 a site name no solid, unless the face also holds islands of them, or bare carbon chains.", "crowding": "A fragment's binding weakens as in DFT's layers of it, or of one with the same two or more atoms other than H, and steeply beyond the densest, which a small cell can make too sharp for a large ligand. Any other, and NH3, is raised by the layer's spreading pressure times its van der Waals footprint, and if it's volatile by at most its binding. Any attraction in DFT's layers is left out, unless single atoms gather into islands. A gas with a calculated vapour pressure counts as volatile above 1e-4 Pa, a sharp switch that can itself start or stop the growth. Only this cycle's own layers lend their curves, so another cycle on this face may crowd the same fragment differently. A molecule that may lie on top of the layer takes almost no room, so one that evaporates slowly can pile up past a layer. A metal complex's saddle is raised as its reactants are, and any other by the mean of its two sides. There are no hydrogen bonds between unlike species, so NH3 and H2O are hindered too much. In 5678 of our rev-vdW-DF2 calculations of a fragment or a saddle in a layer of another, made after this rule was chosen, the mean rise was 0.52 eV, and 0.80 eV by this rule, whose mean error was 0.50 eV (77% of the rises' mean size). 40% of those layers were of O, CO, Cl or F, and 75% on pure metals. A full layer can jam, since a step's products need their whole size in it, which can give a false lack of growth. Growth can be very sensitive to those sizes: making one residue 7% smaller cut one cycle's a hundredfold, and giving fragments that differ only in H their own sizes, in place of one, moved some onsets by over 200 K, in several functionals alike. The model also assumes that H crowds only H, that bare metal atoms crowd only each other, that a co-reactant's own O, N, halogen, Si, B, Al or Zn species crowd only each other (but for O beside a halide or oxide precursor), and that all the rest crowd each other. In DFT's layers those groups do crowd each other. The assumption stands in for a real layer's defects and for reactions on top of it, so the groups' amounts can add up to more than a real face holds. One further run has a single group. Where a layer was calculated in two cells, and its lone fragment binds more strongly in the wider one than in the narrower, that gain is left out, as is any smaller repulsion."}, "checks_against_measurements": ["This model missed our pass mark against published processes (70% of each outcome right, and temperatures within 50 K, better than guessing their median and 75% in order). So did an earlier version, whose cases guided its changes. It ran at its own doses, on flat faces, and is fitted to no case, but wasn't built blind to any. Growth counted, self-limited or not, at any temperature that the paper tried, unless one foreign solid stayed favoured. The figures are rev-vdW-DF2's. Its new cases are too few for a pass. Of 6 processes that grew the metal, it grew it in 3, but all of those are just old cases with one more dose. In 6 that grew an oxide or a nitride, it grew no metal, but nothing else either. For 7 precursors, its temperatures of decomposition were a mean 219 K from the published ones (42% of the absolute temperature; +162 K with its sign), or 120 K (23%; +40 K) if their carbon can become graphite, against 85 K for guessing their median. Many of the published ones are only upper bounds, and one is disputed. On the old cases, which are no test of the changes, it grew the metal in 19 of the 24 that did (RPBE in 4, and rev-vdW-DF2 in 2 if every adsorbate crowds every other), and wrongly in 3 of the 11 that didn't. It was off by 78 K (16%; +58 K) in 18 lowest reported temperatures of growth, against 47 K for guessing, and by 267 K (50%; +255 K) in 8 of decomposition, or 126 K (24%; +37 K) with graphite, against 86 K. Temperatures outside 50 to 650 °C count as those ends, and without graphite 9 of the 15 precursors didn't decompose below 650 °C. Most of the processes that grew the metal burn the ligands of Ru, Rh or Ir, and none confirms the model's growth from a chloride, or of a silicide or an aluminide.", "Against the tabulated enthalpies of 26 whole reactions of 12 precursors (halides, carbonyls and RuO₄), for each molecule of precursor, the mean absolute error was 1.57 eV (47% of the mean size) in rev-vdW-DF2, 1.59 (47%) in r²SCAN+rVV10, 1.94 (57%) in optB88-vdW and 1.76 (52%) in RPBE. Every one was too far uphill in every method, so the methods' spread doesn't show this error. VASP repeated three of them in all but RPBE, and was a further 0.05 to 0.36 eV uphill (2% to 13% of the error). In rev-vdW-DF2, 93 differences between them of over 0.3 eV (5.1 on average) were 15% off, and 95% had the right sign. So rev-vdW-DF2 missed our pass mark (0.5 eV and 15%). For 3 that burn two precursors' ligands, the mean absolute error was 5.53 eV (8.9% of the mean size) in rev-vdW-DF2, 4.46 (7.1%) in r²SCAN+rVV10, 5.67 (9.1%) in optB88-vdW and 4.88 (7.8%) in RPBE. So rev-vdW-DF2 missed our pass mark (the same).", "Against 15 barriers of small molecules on Ru, Rh, Ir and NiAl, derived from measurements (three are those of functionals that match molecular beams, one of them RPBE), the mean absolute error was 0.41 eV (46% of the mean size) in rev-vdW-DF2, 0.50 (55%) in r²SCAN+rVV10, 0.35 (39%) in optB88-vdW and 0.16 (18%) in RPBE. On average rev-vdW-DF2 put the 7 from the gas 0.56 eV (77%) too low, the 5 splittings on the surface 0.29 eV (31%) too low and the 3 recombinations 0.28 eV (22%) too high. In rev-vdW-DF2, 29 differences between them of over 0.2 eV (0.87 on average) were 58% off, and 86% had the right sign. So rev-vdW-DF2 missed our pass mark (0.2 eV and 25%, with differences under 50% off and 85% right in sign). RPBE met it. Trends between faces are barely tested. No measured case had a halogen, a precursor or a large ligand, or was on Mo or a silicide.", "Against 9 binding energies of H, O and small molecules on Ru, Rh and Ir, derived from measurements, the mean absolute error was 0.33 eV (29% of the mean size) in rev-vdW-DF2, 0.49 (43%) in r²SCAN+rVV10, 0.33 (29%) in optB88-vdW and 0.29 (25%) in RPBE. In rev-vdW-DF2, all of them were too strong. RPBE's error is mostly that of NH₃ and two alkanes, which it binds too weakly or not at all. In rev-vdW-DF2, 7 differences between them of over 0.2 eV (0.61 on average) were 25% off, and 100% had the right sign. So rev-vdW-DF2 missed our pass mark (0.2 eV and 25%, with differences under 50% off and 85% right in sign). Trends between faces are barely tested. No measured case had a halogen, a precursor or a large ligand, or was on Mo or a compound."], "this_network": {"fragments": 76, "steps": {"with a saddle": 122, "with no saddle on their lowest proposed path": 2, "with an estimated top": 1}, "layers": 16}, "how_steps_are_given": "Each functional's list is the reaction energy and the barrier (electronic, in eV), and log10 of the rate constant per second at 200, 300 and 400 °C. All are for the bare face, and count from reactants that lie apart, so crowding changes them. A rate is the constant times each reactant's coverage, and a landing's is for one site at its dose's pressure. The bonds and the prefactor are rev-vdW-DF2's, and the prefactor goes with the electronic barrier at 300 °C. The lists of fastest steps rank only scissions, chosen transfers and desorption, and not additions or most other reverse steps, which may be faster.", "cycle": {"simulation": "rev-vdW-DF2's at 75 °C", "outcome": "unlimited growth, with solid C favoured", "its last cycle's balance for each Ru atom, to two figures, without traces but with side reactions, which an endless supply of gas can make huge": "0.33 Ru3(CO)12(g) → Ru(s) + 4 CO(g)", "route": "One closed route along that cycle's net flows, for one unit of Ru. Others run beside it, so its net reaction needn't be the balance. On balance this route takes up no (CH3)3CNH2.", "net": {"reaction": "1/3 Ru3(CO)12(g) → Ru(s) + 4 CO(g)", "electronic energy, and free energy at 200, 300 and 400 °C with each gas at 1 bar, in eV": {"rev-vdW-DF2": [3.2, 0.4, -0.13, -0.66], "r²SCAN+rVV10": [3.44, 0.64, 0.11, -0.41], "optB88-vdW": [3.18, 0.38, -0.15, -0.68], "RPBE": [2.75, -0.05, -0.58, -1.11]}, "agreement": "The functionals disagree on the sign at 300 °C, where they differ by up to 0.69 eV, or 285% of its mean size.", "by_other_methods": {"about": "Enthalpy at 298 K, partly from measurement. The gases and the solid's free atoms are in each method, in Gaussians, with rev-vdW-DF2's vibrations. The atoms condense by their elements' measured enthalpies of sublimation (CRC Handbook, 2000), and a compound forms from its elements in rev-vdW-DF2. It has no spin–orbit coupling, whose lowering of a heavy atom would put deposition further downhill. No rate or simulation uses it. Against the tabulated enthalpies of 12 reductions of gaseous halides and oxides by H₂, the mean absolute error was 0.46 eV (20% of the mean size) in ωB97M-V, 0.55 (23%) in ωB97M(2) and 0.35 (15%) in CCSD(T). So ωB97M-V missed our pass mark (0.5 eV and 15%). On the 26 reactions by which the slabs' methods were checked, the mean absolute error was 0.72 eV (21% of the mean size) in ωB97M-V, 0.85 (25%) in ωB97M(2) and 0.32 (9.4%) in CCSD(T). On the 3 that burn ligands, the mean absolute error was 1.68 eV (2.7% of the mean size) in ωB97M-V, 1.68 (2.7%) in ωB97M(2) and 0.32 (2.1%) in CCSD(T) (on the 1 that gave a value). No scored case had Rh or Ir.", "enthalpy_at_25_°C_eV": {"ωB97M-V": 1.38, "ωB97M(2)": 2.49}}}, "doses": [{"dose": "Ru3(CO)12", "sum": "1/3 Ru3(CO)12(g) + 4 CO* → Ru(CO)4* + 4 CO(g)", "steps": [{"step": "Ru3(CO)12(g) → 3 Ru(CO)4*", "times": "1/3", "rev-vdW-DF2": [-8.9, 0.0, 3.5, 3.4, 1.7], "r²SCAN+rVV10": [-10.4, 0.0, 3.5, 3.5, 3.3], "optB88-vdW": [-8.04, 0.0, 3.5, 3.4, 1.8], "RPBE": [-4.17, 0.0, -3.2, -6.9, -9.4]}, {"step": "CO* → CO(g)", "times": "4", "rev-vdW-DF2": [2.03, 2.03, -5.3, -1.7, 0.8], "r²SCAN+rVV10": [2.22, 2.22, -7.3, -3.4, -0.6], "optB88-vdW": [1.99, 1.99, -4.8, -1.3, 1.1], "RPBE": [1.65, 1.65, -1.2, 1.7, 3.7], "log10_prefactor": 16.2}]}, {"dose": "(CH3)3CNH2", "sum": "Ru(CO)4* → Ru(s) + 4 CO*", "steps": [{"step": "Ru(CO)4* → Ru(CO)3* + CO*", "rev-vdW-DF2": [-0.49, 0.24, 11.0, 11.5, 11.9], "r²SCAN+rVV10": [-0.46, 0.36, 9.8, 10.5, 11.0], "optB88-vdW": [-0.59, 0.1, 12.5, 12.8, 12.9], "RPBE": [-0.72, 0.0, 13.0, 13.1, 13.1], "bonds_at_the_saddle": "Ru–O 2.75 Å", "log10_prefactor": 13.6}, {"step": "Ru(CO)3* → Ru(CO)2* + CO*", "note": "Its top isn't a converged saddle, but is held where a learned potential's was.", "rev-vdW-DF2": [-0.11, 0.21, 11.0, 11.3, 11.6], "r²SCAN+rVV10": [-0.18, 0.24, 10.7, 11.1, 11.4], "optB88-vdW": [-0.08, 0.23, 10.8, 11.2, 11.5], "RPBE": [-0.05, 0.26, 10.4, 10.9, 11.2], "log10_prefactor": 13.2}, {"step": "Ru(CO)2* → Ru(CO)* + CO*", "rev-vdW-DF2": [0.18, 0.41, 9.1, 9.9, 10.5], "r²SCAN+rVV10": [0.25, 0.51, 8.0, 9.0, 9.7], "optB88-vdW": [0.07, 0.33, 10.0, 10.6, 11.1], "RPBE": [-0.23, 0.13, 12.1, 12.4, 12.6], "bonds_at_the_saddle": "Ru–O 3.27 Å", "log10_prefactor": 13.5}, {"step": "Ru(CO)* → Ru* + CO*", "rev-vdW-DF2": [-0.19, 0.27, 10.0, 10.5, 10.9], "r²SCAN+rVV10": [-0.21, 0.27, 9.9, 10.5, 10.8], "optB88-vdW": [-0.22, 0.26, 10.1, 10.5, 10.9], "RPBE": [-0.22, 0.31, 9.6, 10.2, 10.6], "bonds_at_the_saddle": "Ru–C 2.84 Å", "log10_prefactor": 12.9}, {"step": "Ru* → Ru(s)", "reaction_energy_eV": {"rev-vdW-DF2": -1.34, "r²SCAN+rVV10": -1.37, "optB88-vdW": -1.26, "RPBE": -1.24}}]}]}, "competing_reactions": {"fastest_steps_of_each_reactant_and_ligand": {"Ru(CO)4*": [{"step": "Ru(CO)4* → Ru(CO)3* + CO*", "values": "as above"}, {"step": "Ru(CO)4* → Ru(CO)4(g)", "rev-vdW-DF2": [4.19, 4.19, -25.0, -17.3, -11.9], "r²SCAN+rVV10": [4.85, 4.85, -32.2, -23.2, -16.9], "optB88-vdW": [3.91, 3.91, -22.1, -14.8, -9.8], "RPBE": [2.11, 2.11, -3.0, 1.0, 3.7], "log10_prefactor": 19.5}], "(CH3)3CNH2*": [{"step": "(CH3)3CNH2* → CH3C(CH2)(CH3)NH2* + H*", "rev-vdW-DF2": [-0.31, 0.57, 7.8, 8.6, 9.2], "r²SCAN+rVV10": [-0.42, 0.56, 7.9, 8.7, 9.3], "optB88-vdW": [-0.15, 0.69, 6.5, 7.5, 8.3], "RPBE": [0.06, 0.85, 4.8, 6.2, 7.1], "bonds_at_the_saddle": "C–H 1.55 Å", "log10_prefactor": 13.6}, {"step": "(CH3)3CNH2* → (CH3)3CNH2(g)", "rev-vdW-DF2": [1.44, 1.44, 2.4, 4.9, 6.7], "r²SCAN+rVV10": [1.65, 1.65, 0.2, 3.1, 5.1], "optB88-vdW": [1.48, 1.48, 1.9, 4.5, 6.3], "RPBE": [0.3, 0.3, 13.0, 13.1, 13.1], "log10_prefactor": 17.6}], "CO*": [{"step": "CO* → CO(g)", "values": "as above"}, {"step": "CO* → C* + O*", "rev-vdW-DF2": [-0.25, 2.03, -8.7, -5.1, -2.5], "r²SCAN+rVV10": [-0.44, 2.07, -9.1, -5.4, -2.8], "optB88-vdW": [-0.18, 2.13, -9.8, -5.9, -3.2], "RPBE": [0.21, 2.42, -12.9, -8.5, -5.4], "bonds_at_the_saddle": "C–O 1.77 Å", "log10_prefactor": 12.8}]}, "the_precursor_alone": {"about": "One dose and purge of the precursor on the clean face at 400 °C, in rev-vdW-DF2's simulation.", "gases_given_off_less_taken_up_per_nm2": {"CO(g)": 560000, "Ru(CO)4(g)": -140000, "Ru3(CO)12(g)": -1600}, "left_on_each_nm2": {}, "one_of_its_routes": "Ru(CO)4(g) → Ru(s) + 4 CO(g)", "steps": [{"step": "Ru(CO)4(g) → Ru(CO)4*", "rev-vdW-DF2": [-4.19, 0.0, 0.7, 2.8, 3.7], "r²SCAN+rVV10": [-4.85, 0.0, -1.1, 1.3, 2.9], "optB88-vdW": [-3.91, 0.0, 0.6, 2.7, 3.7], "RPBE": [-2.11, 0.0, 3.7, 3.7, 3.7]}, {"step": "Ru(CO)4* → Ru(CO)3* + CO*", "values": "as above"}, {"step": "Ru(CO)3* → Ru(CO)2* + CO*", "values": "as above"}, {"step": "Ru(CO)2* → Ru(CO)* + CO*", "values": "as above"}, {"step": "Ru(CO)* → Ru* + CO*", "values": "as above"}, {"step": "CO* → CO(g)", "times": "4", "values": "as above"}, {"step": "Ru* → Ru(s)", "values": "as above"}]}, "by_thermodynamics": {"about": "Each reactant's most favourable overall reaction by itself or with the film, whatever its rate, among the calculated solids and this network's gases, by rev-vdW-DF2's free energy at 300 °C.", "Ru3(CO)12": {"reaction": "Ru3(CO)12(g) → 3 Ru(s) + 6 C(s) + 6 CO2(g)", "electronic energy, and free energy at 200, 300 and 400 °C with each gas at 1 bar, in eV": {"rev-vdW-DF2": [-5.62, -7.98, -8.47, -8.93], "r²SCAN+rVV10": [-5.62, -7.99, -8.47, -8.94], "optB88-vdW": [-5.04, -7.4, -7.89, -8.35], "RPBE": [-4.58, -6.95, -7.43, -7.9]}, "agreement": "The functionals agree on the sign at 300 °C, where they differ by up to 1.04 eV, or 13% of its mean size."}, "(CH3)3CNH2": {"reaction": "(CH3)3CNH2(g) → 5/4 C(s) + 1/2 N2(g) + 11/4 CH4(g)", "electronic energy, and free energy at 200, 300 and 400 °C with each gas at 1 bar, in eV": {"rev-vdW-DF2": [-0.53, -2.19, -2.48, -2.77], "r²SCAN+rVV10": [-0.49, -2.15, -2.44, -2.73], "optB88-vdW": [-0.62, -2.29, -2.58, -2.87], "RPBE": [-0.92, -2.58, -2.88, -3.17]}, "agreement": "The functionals agree on the sign at 300 °C, where they differ by up to 0.44 eV, or 17% of its mean size."}}, "decomposition_in_the_gas": {"method": "Single points in Gaussian bases in our DFT code, on PBE0-D3(BJ) structures, for the single steps that a search with the learned potential OrbMol-v2 found likeliest. Saddles have transition-state theory's rates, and bonds that break without one a ceiling, from rejoining at every collision. The rates are for 10 Pa of the vapour in 100 Pa of N2, and are forward ones alone, so less is lost where the products rejoin. Surfaces, chains and routes of several steps aren't counted, and can be far faster. Against 5 measured rates of silanes' and aluminium alkyls' eliminations at high pressure, the rates were off by a mean factor of 18.1 in ωB97M-V, 19.8 in PBE0-D3(BJ) and 86.0 in r²SCAN-D4. As free-energy barriers, in ωB97M-V, 8 differences between them of over 0.2 eV (0.68 on average) were 29% off, and 100% had the right sign. So ωB97M-V missed our pass mark (tenfold, with differences under 50% off and 85% right in sign). No transition metal's rate was checked, nor the slowing at low pressure. These rates aren't in the simulation.", "Ru3(CO)12": {"fastest_at_400_°C": "Ru(CO)4 → Ru(CO)3 + CO", "log10 of a ceiling on the calculated channels' forward rate per second at 200, 300 and 400 °C": {"ωB97M-V": [-1.8, 1.8, 3.9], "PBE0-D3(BJ)": [0.5, 3.7, 4.4], "r²SCAN-D4": [1.1, 4.1, 5.3], "ωB97M(2)": [-1.0, 2.4, 4.8]}, "notes_on_the_results": {"doubts": ["The splitting of Ru3(CO)12 isn't counted as decomposition. In ωB97M-V, under 0.1% of the formula units in 10 Pa are single Ru(CO)4 at 100 °C, and 94.7% at 400 °C. The total lacks their reactions with each other, and the oligomers' own channels, but for a neutral ligand's loss."]}}, "(CH3)3CNH2": {"fastest_at_400_°C": "(CH3)3CNH2 → CH3C(CH3)NH2 + CH3", "log10 of a ceiling on the calculated channels' forward rate per second at 200, 300 and 400 °C": {"ωB97M-V": [-17.9, -11.6, -7.0], "PBE0-D3(BJ)": [-16.1, -9.9, -5.6], "r²SCAN-D4": [-13.8, -7.9, -3.9], "ωB97M(2)": [-18.6, -12.3, -7.6], "CCSD(T)": [-18.3, -11.8, -7.1]}}}}, "simulated_growth": {"about": "Simulated every 25 °C. Growth is the metal's atoms a nm² in the last cycle, and counts from 0.15. It's unlimited, as in chemical vapour deposition, if it's over 30 or if a dose of the precursor by itself still deposits over a quarter as much after 200 to 1,900 s of it, on the shared steps, which lack any traps or routes that this cycle's add. That deposit may then still be changing, by tenfold or more. What one reactant deposits otherwise is named at about that share, and etching is a net loss of the metal. Such rates assume an endless supply of gas. Self-limited growth needn't be saturated, since the cycle may clear the residues that stop a reactant by itself. A window is where growth is self-limited, the metal's share of the deposit is within 9 at.% of the film's, the precursor doesn't go on depositing with its residues, and no foreign solid is named. One is named only if it's favoured at the end of every dose (in unlimited growth, of the precursor's), among the elements and the incomplete set of compounds, nearly all binary, that were calculated. The face also has to hold over one atom a nm² of each of its foreign elements, even if only in whole ligands, so a solid may be favoured within a window too. Of several, the one that gains most for each of its atoms is named, though another may be more stable. Where the cycles swing, and no solid passes that test in all of them, one that passes it in over half of them is named. All four functionals put every checked deposition from a halide, a carbonyl or RuO4 too far uphill, by about half of its enthalpy's mean size, so a lack of growth, or etching, may be false even where they agree.", "doubt": "The precursor's carbon has no sink in the model's main runs, so any that stays shuts the face, and limits the growth by assumption. A lack of deposition by the precursor alone, or a window's upper end, is therefore no sign that it's stable. In the other limit, if its carbon can also become graphite with no barrier, which may be too easy, the precursor alone first goes on depositing at 100 °C in rev-vdW-DF2. Only bare C atoms and chains become graphite, so any other fragments can jam the face, and delay that by over 100 K. At 225 °C in optB88-vdW the cycles don't settle, but swing, and their mean is given. Such swings need the model's uniform layer, and may not be real.", "rev-vdW-DF2": {"outcomes": {"50 °C": "no growth of Ru", "75 to 650 °C": "unlimited growth, with solid C favoured"}, "°C": [100, 150, 200, 250, 300, 350, 400], "Ru in a cycle": [1.3, 4.1, 11, 20, 480, 2200, 6700], "Ru from the precursor alone, with no sink for its carbon": [1.7, 39, 1200, 18000, 160000, 190000, 140000], "Ru from the precursor alone, if its residues can form solids, and its carbon graphite, with no barrier": [1.7, 39, 1200, 18000, 160000, 190000, 140000], "still_changing_in_the_last_cycle": "100 to 150 and 200 °C", "C left in broken ligands by its first dose": [0, 0, 0, 0, 0, 0, 0], "at_50_°C_where_the_cycles_give_no_growth": {"left_on_each_nm2": {"CO*": 5.3, "Ru(CO)4*": 1.8}, "most_limiting_step": "CO* → CO(g), in the dose and purge of Ru3(CO)12. Its barrier on the bare face is 2.03 eV. Made ten times faster both ways, it raises the growth a few cycles later from 0.013 to 0.066, the most of 4 tried that pile up no residue. Over the last 20 of 200 more cycles the mean growth is 0.079 with that haste, and 0.013 without."}}, "r²SCAN+rVV10": {"outcomes": {"50 to 100 °C": "no growth of Ru", "125 to 650 °C": "unlimited growth, with solid C favoured"}, "°C": [100, 150, 200, 250, 300, 350, 400], "Ru in a cycle": [0.15, 0.86, 1.3, 7.0, 51, 1300, 3600], "Ru from the precursor alone, with no sink for its carbon": [0.059, 4.5, 86, 1800, 22000, 170000, 220000], "Ru from the precursor alone, if its residues can form solids, and its carbon graphite, with no barrier": [0.059, 4.5, 86, 1800, 22000, 170000, 220000], "still_changing_in_the_last_cycle": "125 to 150 and 200 to 225 °C", "C left in broken ligands by its first dose": [0, 0, 0, 0, 0, 0, 0.009], "at_100_°C_where_the_cycles_give_no_growth": {"left_on_each_nm2": {"Ru(CO)4*": 2.9, "CO*": 1.2}, "most_limiting_step": "CO* → CO(g), in the dose and purge of Ru3(CO)12. Its barrier on the bare face is 2.22 eV. Made ten times faster both ways, it raises the growth a few cycles later from 0.15 to 1, the most of 3 tried that pile up no residue. Over the last 20 of 200 more cycles the mean growth is 1 with that haste, and 0.15 without."}}, "optB88-vdW": {"outcomes": {"50 °C": "no growth of Ru", "75 to 650 °C": "unlimited growth, with solid C favoured"}, "°C": [100, 150, 200, 250, 300, 350, 400], "Ru in a cycle": [1.4, 4.4, 32, 180, 2500, 4600, 13000], "Ru from the precursor alone, with no sink for its carbon": [2.2, 130, 3200, 42000, 250000, 200000, 140000], "Ru from the precursor alone, if its residues can form solids, and its carbon graphite, with no barrier": [2.2, 130, 3200, 42000, 250000, 200000, 140000], "still_changing_in_the_last_cycle": "100 to 125 °C", "where_the_layer_swings_from_cycle_to_cycle_so_that_the_last_ones'_mean_is_given": "225 °C", "C left in broken ligands by its first dose": [0, 0, 0, 0, 0, 0, 0], "at_50_°C_where_the_cycles_give_no_growth": {"left_on_each_nm2": {"CO*": 12}, "most_limiting_step": "CO* → CO(g), in the dose and purge of Ru3(CO)12. Its barrier on the bare face is 1.99 eV. Made ten times faster both ways, it raises the growth a few cycles later from 0.038 to 0.21, the most of 3 tried that pile up no residue. Over the last 20 of 200 more cycles the mean growth is 0.17 with that haste, and 0.038 without."}}, "RPBE": {"outcomes": {"50 to 100 °C": "unlimited growth", "125 to 650 °C": "unlimited growth, with solid C favoured"}, "°C": [100, 150, 200, 250, 300, 350, 400], "Ru in a cycle": [1200, 21000, 140000, 160000, 150000, 140000, 140000], "Ru from the precursor alone, with no sink for its carbon": [1200, 21000, 140000, 160000, 150000, 140000, 140000], "Ru from the precursor alone, if its residues can form solids, and its carbon graphite, with no barrier": [1200, 21000, 140000, 160000, 150000, 140000, 140000], "still_changing_in_the_last_cycle": "625 to 650 °C", "C left in broken ligands by its first dose": [0, 0, 0, 0, 0, 0, 0]}, "rev-vdW-DF2, if every adsorbate crowds every other": {"50 °C": "no growth of Ru", "75 °C": "unlimited growth", "100 to 650 °C": "unlimited growth, with solid C favoured"}}, "one_simulated_cycle": {"about": "Cycle 100 of rev-vdW-DF2's simulation at 75 °C, on each nm². Only the largest amounts are given.", "doses": [{"dose": "Ru3(CO)12", "gases_given_off_less_taken_up": {"CO(g)": 1.4, "Ru3(CO)12(g)": -0.12}, "left_after_its_purge": {"CO*": 11, "Ru(CO)4*": 0.3, "H*": 0.065}}, {"dose": "(CH3)3CNH2", "gases_given_off_less_taken_up": {"CO(g)": 0.047}, "left_after_its_purge": {"CO*": 12, "H*": 0.065}}]}, "simulated_window_up_to_400_°C": {"rev-vdW-DF2": "none", "r²SCAN+rVV10": "none", "optB88-vdW": "none", "RPBE": "none", "agreement": "No functional has one.", "rev-vdW-DF2, if every adsorbate crowds every other": "none"}}